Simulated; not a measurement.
{"formula": "Mn2Ga2Se5", "space_group": "P-3m1", "property": "band gap", "method": {"name": "HSE06, without phonons or spin–orbit coupling", "program": "dft", "known_error": "In our tests on eight chalcogenides of divalent manganese, HSE06 missed the measured gap by 0.3 eV on average, and was about 1 eV too narrow in the one oxide."}, "notes": ["Whether the gap is direct is judged in the zone of the magnetic cell, which is twice as large as the crystal's primitive cell and folds its bands.", "HSE06 can hold up moments and open a false gap in a compound that is really a metal, as many with one d electron or a mixed valence are.", "The remaining notes are on the crystal's structure and ground state.", "r²SCAN+rVV10 can choose the wrong magnetic order, or give one to a crystal that really has none."], "caution": "The crystal's structure or ground state is in some doubt; see the notes after the results.", "structure": {"cell": {"a": 3.856, "c": 15.985}, "sites": [["Mn", "2d", "1/3", "2/3", 0.0983], ["Ga", "2d", "1/3", "2/3", 0.6702], ["Se", "1a", 0, 0, 0], ["Se", "2d", "1/3", "2/3", 0.3979], ["Se", "2d", "1/3", "2/3", 0.8153]], "relaxed_in": "r²SCAN+rVV10", "starting_structure": "a calculated one, made by putting other elements into a structure from the Materials Project or the Crystallography Open Database and relaxing it with the learned potential PET-OMat"}, "values": {"band_gap_eV": 0.73, "gap_type": "indirect", "least_direct_gap_eV": 1.01}, "ground_state": {"method": "r²SCAN+rVV10", "program": "dft", "energy_above_hull_meV_per_atom": 19, "band_gap_eV": 0.16, "magnetic_order": "antiferromagnetic"}, "notes_on_the_results": {"notes": ["The remaining notes are on the crystal's structure and ground state.", "In its magnetic order, a distortion shifts atoms by up to 0.02 Å, which is averaged out in the structure that is given.", "Calculated moments can open a gap as narrow as this crystal's in one that is really a metal, as r²SCAN's do in TaSe₂, though a real gap may also be wider."]}, "run_times": {"this_property": ["HSE06 single point with band energies (18 atoms, 18 k-points, bands at 4 k-points, spin-polarised): 48 s on 16 vCPUs (AMD EPYC).", "PBEsol+U single point, 2 runs (18 atoms, 8 k-points, spin-polarised): 6 to 11 s each on 4 vCPUs (Intel Xeon).", "PBEsol+U search for the lowest filling of the orbitals (18 atoms, 8 k-points, spin-polarised, light settings): 43 s on 4 vCPUs (AMD EPYC).", "HSE06 single point with band energies (18 atoms, 18 k-points, bands at 4 k-points, spin-polarised): 8.1 min on 16 vCPUs (AMD EPYC).", "Together these used 2.4 vCPU-hours."]}}